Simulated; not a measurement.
{"step": "Si2Cl6* → 2 SiCl3*", "covered_by": "CH2CHCH2*, 3 in the cell, or 2.6 a nm²", "face": "CoSi(100)", "about": "Part of a network of reactions for the thermal atomic layer deposition of CoSi on itself. The slab was cut from the crystal at rev-vdW-DF2's lattice (a = 4.419 Å), and is 7.5 Å thick, with its lowest 50% of atoms held and Co and Si outermost. In rev-vdW-DF2 it had the lowest surface energy, by only 1 to 3%, of 29 endings of 6 low-index faces that aren't polar, each in its smallest cell, at chemical potentials midway between those of the film's equilibria with its two neighbouring solids. In rev-vdW-DF2's tests of this slab with Cl, CO and an adatom, a finer k-mesh than the energies' moved an energy of adsorption by up to 0.008 eV (0.5%), a wider cell (where the site was the same) by 0.005 eV (0.3%), and more held layers by 0.01 eV (0.7%), where the percentages are of those energies' mean size. The clean slab has no moment in rev-vdW-DF2, but r²SCAN+rVV10 has a magnetic state that is 20 meV an atom lower, which isn't used.", "method": "Plane-wave PAW DFT in our DFT code. rev-vdW-DF2 made the structures and vibrations, from starts that learned potentials proposed, and r²SCAN+rVV10, optB88-vdW and RPBE are single points on those structures. optB88-vdW is close kin to rev-vdW-DF2, so their agreement shows little. RPBE has no dispersion, so it binds large fragments too weakly, to the slab and to each other. A star marks what is adsorbed. Energies are electronic, with no zero-point energy unless they say so. PET-MAD ran with D3 dispersion. The slab is Co48Si48, with its lowest 48 atoms held, in a cell of 1.17 nm² by 25 Å, with a dipole correction. Its k-mesh is 2×2 shifted for structures and 3×3 for energies, which are extrapolated from a Gaussian smearing of 0.2 eV. Each energy had a search for lower electronic states. rev-vdW-DF2's also tested for a magnet, and the other methods have spin only where it found one. In a bond or a structure the slab's atoms are marked (s) and the layer's (l), and z is from the slab's highest atom under the layer alone. Atoms count as bonded within 1.22 times the sum of their covalent radii plus 0.1 Å, and hollows of different stacking aren't told apart. Wavenumbers are with the slab held still, so by the reduced mass the stretch of a bond to one of its atoms is too low, by up to about half where that atom is much the lighter. The layer is held still too, so the stretch of a heavy atom's bond to one of its light atoms can be several times too low. The layer's copies are spectators, and whatever the equation names is added to them. Every structure has that same count, which stay whole on the slab but are arranged anew, and its energy is taken against the layer alone, as its own search arranged it, which needn't be the lowest way. What is added can squeeze the spectators into the rest of a small cell, which can cost more than on a wide face at this coverage. Only a metal atom that is added, bare or in a complex, may bond to spectators, and not if one of its ligands is their like. Any other bond to one counts as another species, and so as another step. Whether such a layer would form, or last at a process's temperature, isn't tested here. Each reactant and product is at its lowest found, in a cell of its own with the whole layer. But Si2Cl6* was sought by landing the free molecule, so a lower form may lie behind a barrier. A path may pass through such a form, and the values still count from the given one.", "the_layer_alone_in_rev-vdW-DF2": {"copies_by_their_bonds": {"C to 1 Co (×2); C to 1 Si": 3}}, "search": "The learned potential PET-MAD began 18 scans and 40 guesses with the bonds half made, tried tops in 112 further arrangements of the spectators, and refined the lowest. DFT tried 3 of its lowest paths, and a lower one may exist. Moves between sites, of the spectators too, are taken to be faster than the step.", "known_errors": ["Against 15 barriers of small molecules on Ru, Rh, Ir and NiAl, derived from measurements (three are those of functionals that match molecular beams, one of them RPBE), the mean absolute error was 0.41 eV (46% of the mean size) in rev-vdW-DF2, 0.50 (55%) in r²SCAN+rVV10, 0.35 (39%) in optB88-vdW and 0.16 (18%) in RPBE. On average rev-vdW-DF2 put the 7 from the gas 0.56 eV (77%) too low, the 5 splittings on the surface 0.29 eV (31%) too low and the 3 recombinations 0.28 eV (22%) too high. In rev-vdW-DF2, 29 differences between them of over 0.2 eV (0.87 on average) were 58% off, and 86% had the right sign. So rev-vdW-DF2 missed our pass mark (0.2 eV and 25%, with differences under 50% off and 85% right in sign). RPBE met it. Trends between faces are barely tested. No measured case had a halogen, a precursor or a large ligand, or was on Mo or a silicide.", "That check is of clean faces. Among spectators only two values were checked, water's binding among O on Ru and CO's barrier to burning among O on Rh (with 0.44 of a layer, against the measured 0.5), and the mean absolute error was 0.18 eV (20% of the mean size) in rev-vdW-DF2, 0.33 (37%) in r²SCAN+rVV10, 0.18 (21%) in optB88-vdW and 0.27 (30%) in RPBE. These are too few for a pass.", "A lower arrangement may exist. A fragment that is no step's reactant has seldom had such a start.", "Of 161 random states and tops on covered faces, a search twice as long from another seed found one lower by over 0.1 eV for 29 (18%), by 1.12 eV at most, and only a higher one for 25. It found one for 1 of the 2 that had none.", "In 14 random cases with no spin in the narrower cells, VASP's r²SCAN+rVV10 gave the saddles' heights over their two ends within 0.008 eV of this program's on average (1.0% of their mean size), and 0.04 eV at worst."], "outcome": "The top is a saddle that was converged on DFT's forces, with a negative curvature along its mode. DFT relaxations from its two sides gave the structures before and after it. Those could stop at 0.05 eV/Å, so either may be a shelf and no true minimum.", "top_above_the_reactants_eV": {"covered": {"rev-vdW-DF2": 1.44, "r²SCAN+rVV10": 1.67, "optB88-vdW": 1.48, "RPBE": 1.72, "range": "0.28 eV, 18% of their mean size (0.23 eV without RPBE)"}, "clean": {"rev-vdW-DF2": 0.24, "r²SCAN+rVV10": 0.35, "optB88-vdW": 0.3, "RPBE": 0.46}}, "top_above_the_free_molecule_eV": {"covered": {"rev-vdW-DF2": -0.08, "r²SCAN+rVV10": 0.06, "optB88-vdW": -0.14, "RPBE": 2.57, "range": "2.71 eV, 380% of their mean size (0.20 eV without RPBE)", "signs": "differ"}, "clean": {"rev-vdW-DF2": -1.5, "r²SCAN+rVV10": -1.51, "optB88-vdW": -1.47, "RPBE": 0.61}}, "rise_of_the_top_from_the_clean_face_eV": {"rev-vdW-DF2": 1.42, "r²SCAN+rVV10": 1.57, "optB88-vdW": 1.33, "RPBE": 1.96, "range": "0.63 eV, 40% of their mean size (0.24 eV without RPBE)", "signs": "agree"}, "entrance": "PET-MAD pressed the molecule through the layer onto the slab and lifted it off in several ways, and DFT relaxed only the highest point of the lowest one or two, with the height of its centre held and springs that keep its bonds from stretching far, which can raise it. A point whose layer then moved by over 0.8 Å is passed over, so the easiest way in may be lower. It lay 4.3 Å from the slab, and at -0.42 eV against the free molecule in rev-vdW-DF2. So no clear barrier over the gas was seen, but the potential may hide one further in.", "rates": {"about": "By transition-state theory, at kT/h over the highest in free energy of the top and the two sides, with no tunnelling, diffusion or count of equivalent paths. Where two fragments meet, a constant is per site, and is to be multiplied by both coverages. The adsorbate's atoms vibrate harmonically on a rigid slab, with imaginary modes and those under 50 cm⁻¹ raised to that, which understates the entropy of what is loosely bound. They leave out the layer's own vibrations and the entropy of its arrangements. The products apart have no energy here, so no rise to them is counted.", "°C": [200, 300, 400], "forward": {"rev-vdW-DF2_zero_point_change_to_the_top_eV": -0.04, "rev-vdW-DF2_prefactor_over_the_top_at_300_°C_per_s": "7.8e+12", "log10_rate_constant_per_s": {"rev-vdW-DF2": [-2.1, 0.6, 2.4], "r²SCAN+rVV10": [-4.5, -1.4, 0.7], "optB88-vdW": [-2.5, 0.2, 2.1], "RPBE": [-5.0, -1.9, 0.4], "range": [2.9, 2.5, 2.0], "range_without_RPBE": [2.4, 2.0, 1.7]}}, "from_the_gas": {"about": "Of an ideal gas that is trapped at every collision, and then either leaves or takes this step, on 15 sites a nm². It assumes a free way to where the path begins, which may be a ready hole in the layer, so the real chance may be orders of magnitude lower.", "collisions_per_site_and_s_at_10_Pa": [4900.0, 4500.0, 4100.0], "log10_chance_per_collision_if_the_way_in_is_free": {"rev-vdW-DF2": [-4.8, -4.8, -4.7], "r²SCAN+rVV10": [-6.2, -5.9, -5.7], "optB88-vdW": [-4.1, -4.2, -4.2], "RPBE": [-32.9, -28.0, -24.5], "range": [28.8, 23.8, 20.3], "range_without_RPBE": [2.1, 1.7, 1.5]}}}, "in_rev-vdW-DF2": {"apart": {"Si2Cl6*": "Cl to 1 Co (×2); Si to 1 Co"}, "along_the_path": {"before": {"eV_against_the_top_on_the_structures_mesh": -1.29, "parting_Si2–Si5_Å": 2.38, "bonded": "Cl to 1 Co (×2); Si to 1 Co"}, "top": {"eV_against_the_top_on_the_structures_mesh": 0.0, "parting_Si2–Si5_Å": 3.81, "bonded": "Cl to 1 Co (×3); Si to 1 Co and 1 Si"}, "after": {"eV_against_the_top_on_the_structures_mesh": -0.44, "parting_Si2–Si5_Å": 4.26, "bonded": "Cl to 1 Co (×3); Si to 1 Si (×2)"}}, "at_the_top": {"bonds_to_the_slab_Å": {"Cl1–Co(s)": [2.32], "Si2–Co(s)": [2.28], "Si2–Si(s)": [2.54], "Cl3–Co(s)": [2.36], "Cl7–Co(s)": [2.29]}, "own_bonds_Å": {"Cl1–Si2": 2.22, "Si2–Cl3": 2.25, "Si2–Cl4": 2.1, "Si5–Cl6": 2.13, "Si5–Cl7": 2.33, "Si5–Cl8": 2.14}, "bader_charge_e": -0.87, "bader_charges_e": {"Cl1": -0.64, "Si2": 1.63, "Cl3": -0.61, "Cl4": -0.68, "Si5": 1.5, "Cl6": -0.72, "Cl7": -0.62, "Cl8": -0.72}, "work_function_eV": {"the_layer_alone": 4.16, "with_it": 5.47}, "wavenumbers_cm-1": "71i 39 43 63 70 75 97 104 123 128 137 142 159 180 192 216 229 247 279 292 371 430 450 491", "to_the_nearest_spectators_Å": ["Cl3–H(l) 2.49", "Cl7–H(l) 2.51", "Si5–H(l) 2.68"], "structure_Å": "Cl1 0.00 0.00 1.93; Si2 1.02 1.97 1.80; Cl3 3.11 2.67 2.22; Cl4 0.35 2.51 3.71; Si5 3.68 -0.32 3.26; Cl6 4.19 0.97 4.88; Cl7 5.70 -0.09 2.12; Cl8 4.10 -2.20 4.20; Co(s) -0.68 -0.60 -0.20; Si(s) 0.15 3.46 -0.07; Co(s) 2.36 2.38 0.00; Co(s) 5.46 -0.61 -0.10; H(l) 4.91 4.40 2.24; H(l) 8.21 0.03 2.10; H(l) 2.20 -2.15 1.97"}}, "notes": ["In RPBE the reactant lies above the free molecule at this structure, so barriers and rates from that state mean little there."], "doubts": ["Some of these results are doubtful; see the notes after them."], "notes_on_the_results": {"doubts": ["On PET-MAD 6 of 56 starts of Si2Cl6* broke up, so it may split where it reaches the slab, as most of those starts put it in a ready hole in the layer. Its state is only the lowest that stayed whole.", "In rev-vdW-DF2 2 of 5 starts of Si2Cl6* on the clean face didn't stay as they were. The lowest of those became SiCl2SiCl3* + Cl*, 0.03 eV above the given state, which may be short-lived."]}, "run_times": ["a search for a fragment's layers with the learned potential PET-MAD (176 atoms): 5,891 s on 16 vCPUs (AMD EPYC).", "anneals by molecular dynamics, and relaxations with a learned potential, and not DFT (120 atoms): 142 s on one shared H100.", "relaxations with a learned potential, and not DFT (120 atoms): 2 s on one shared H100.", "rev-vdW-DF2 relaxation of a slab in our DFT code, 5 runs (120 atoms): 77 to 181 s each on 16 vCPUs (AMD EPYC).", "rev-vdW-DF2 single point on a slab in our DFT code, with a search for lower electronic states, 4 runs (120 to 128 atoms): 144 to 1,519 s each on 16 vCPUs (AMD EPYC, Intel Xeon).", "a search for a fragment's poses with the learned potential PET-MAD (104 atoms): 1,308 s on 16 vCPUs (AMD EPYC).", "a search for a step's saddles with the learned potential PET-MAD, 2 runs (104 to 128 atoms): 968 to 2,842 s each on 16 vCPUs (AMD EPYC).", "a search for a fragment's poses among spectators with the learned potential PET-MAD (128 atoms): 1,880 s on 16 vCPUs (Intel Xeon).", "rev-vdW-DF2 search for a saddle and its ends in our DFT code, with the learned potential PET-MAD choosing the steps (128 atoms): 4,401 s on 16 vCPUs (AMD EPYC).", "r²SCAN+rVV10 single point on a slab in our DFT code, with a search for lower electronic states, 2 runs (120 to 128 atoms): 402 to 609 s each on 16 vCPUs (Intel Xeon).", "optB88-vdW single point on a slab in our DFT code, with a search for lower electronic states, 2 runs (120 to 128 atoms): 63 to 97 s each on 16 vCPUs (AMD EPYC).", "RPBE single point on a slab in our DFT code, with a search for lower electronic states, 2 runs (120 to 128 atoms): 87 to 109 s each on 16 vCPUs (AMD EPYC, Intel Xeon).", "rev-vdW-DF2 force constants of an adsorbate by finite differences in our DFT code, 2 runs (128 atoms): 510 to 1,548 s each on 16 vCPUs (Intel Xeon)."]}